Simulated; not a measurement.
{"material": "amorphous Ge₃₈Ga₂₇Se₃₅", "family": "selector and phase-change alloys", "design": {"base": "Ge", "second": "Ga", "second_percent": 27, "third": "Se", "third_percent": 35, "fourth": null, "fourth_percent": 0}, "nominal_atomic_percent": {"Ga": 27.0, "Ge": 38.0, "Se": 35.0}, "method": "A learned potential (a NEP) cooled 6 melts of about 100 atoms (starting temperature 1200 K) at 0.7 K/ps, under 0.3 GPa, and another, PET-MAD, annealed them. r²SCAN+rVV10 then relaxed each glass's atoms and volume at 0 K. The melts were cooled under a load, which was chosen to bring six trial glasses near their measured densities. So fast a quench leaves more disorder than a real glass has, and the composition may really crystallise or unmix. The cells were relaxed in r²SCAN+rVV10 at one k-point, without spin, first by VASP and then more tightly by our DFT code, which moved a cell's atoms by up to 0.73 Å. The density, the neighbours, the spectrum and HSE06's levels are our DFT code's, of the cells as it left them. The moduli, the formation energy and any dielectric constant are VASP's, of the cells as VASP had left them. A cell counts as relaxed if no force is over 0.15 eV/Å. A learned potential proposes how the ions follow a strain or a field, and directions in which it slides are pinned. That can leave one cell's modulus a fifth too high. The moduli are Voigt's averages, an upper bound. Neighbours are counted within 0.4 Å of the sum of their covalent radii but not across four-membered rings, and their means are over the atoms. The mean bond length averages each kind of bond's median. The formation energy is from the elements' crystals and molecules, whose runs had their own cutoff and k-meshes, with no correction. The electrons' responses are plain r²SCAN's. The spectrum is our DFT code's, of independent electrons on a 2×2×2 mesh, with the empty bands raised by HSE06's shift. Tauc's line is fitted where α is 100,000 to 400,000 per cm. The index is at 1550 nm, from that spectrum alone. The index leaves out the defects' absorption, below the Tauc gap or under 0.25 eV in r²SCAN. From that cut up to the foot of the range of Tauc's fit, or to 0.2 eV above the cut if that is higher, ε₂ is capped by a curve of Tauc's form, (1 − cut/E)², which is scaled to meet the spectrum there, so that ε₂ falls to zero with no step. That shape is a choice. The index's standard error holds the cut and the cap still. A nearly gapless cell's index can be a fifth from the others'. In plain r²SCAN the mean gap of the cells is 0.77 eV at Γ, but 0.53 eV on the spectrum's mesh, so a gap at Γ can overstate a cell's band gap.", "check_against_measurements": {"summary": "Against measurements on chalcogenide films and glasses, this method's mean error, and its root-mean-square error in a change, were: density 3% low and 4% (32 cases, and 1 with no value); Young's modulus 14% low and 20% (32 cases); index 7% high and 11% (18 cases); dielectric constant κ 4% high and 24% (8 cases, and 2 with no value); Tauc gap 22% low and 29% (27 cases). Over amorphous materials of all sorts, they were 1% high and 2% for 50 bond lengths, and 1% high and 13% for 53 coordination numbers. Between like materials the Tauc gap did no better than predicting no change. There were too few cases to judge dielectric constant κ. No formation energy or thermal conductivity was compared. The check didn't have the cap on the spectrum, or our DFT code's relaxation, spectra and levels, so the errors with those are untested.", "properties": {"density": {"bar": "met", "least_change_taken_as_resolved": "10%"}, "Young's modulus": {"bar": "missed, with an error in a change of 20%, against a bar of 13% and 44% for predicting no change", "least_change_taken_as_resolved": "22%"}, "refractive index": {"bar": "missed, with an error in a change of 11%, against a bar of 3.5% and 22% for predicting no change", "least_change_taken_as_resolved": "13%"}, "mean bond length": {"bar": "missed, with an error in a change of 2.7% among films, against a bar of 2% and 22% for predicting no change", "least_change_taken_as_resolved": "4%"}, "mean coordination number": {"bar": "missed, with an error in a change of 13% (15% among films), against a bar of 10% and 69% for predicting no change", "least_change_taken_as_resolved": "17%"}}, "failed": {"Tauc gap, between like materials": "an error in a change of 29%, against a bar of 9% and 24% for predicting no change"}}, "density_g_per_cm3": {"mean": 5.015, "standard_error": 0.021, "cells": 6}, "youngs_modulus_gpa": null, "refractive_index": {"mean": 3.435, "standard_error": 0.024, "cells": 6}, "static_dielectric_constant": {"mean": 15.811, "standard_error": 0.518, "cells": 3}, "tauc_gap_ev": {"mean": 1.045, "standard_error": 0.022, "cells": 6}, "mean_coordination": {"mean": 3.563, "standard_error": 0.011, "cells": 6}, "mean_bond_length_angstrom": {"mean": 2.47, "standard_error": 0.002, "cells": 6}, "formation_energy_ev_per_atom": {"mean": -0.235, "standard_error": 0.003, "cells": 6}, "reuss_lower_bound_on_youngs_modulus_gpa": null, "neighbours": {"Ga": {"Ga": {"number": 0.111, "median_distance_angstrom": 2.454}, "Ge": {"number": 1.241, "median_distance_angstrom": 2.456}, "Se": {"number": 2.636, "median_distance_angstrom": 2.471}}, "Ge": {"Ga": {"number": 0.882, "median_distance_angstrom": 2.456}, "Ge": {"number": 2.307, "median_distance_angstrom": 2.476}, "Se": {"number": 0.741, "median_distance_angstrom": 2.475}}, "Se": {"Ga": {"number": 2.033, "median_distance_angstrom": 2.471}, "Ge": {"number": 0.805, "median_distance_angstrom": 2.475}}}, "spectrum": {"note": "Near and below the gap it includes the defect states that so fast a quench leaves. There one cell's transition can dominate, and so coarse a mesh can exaggerate it. Points that those lowest transitions dominate are left out.", "photon_energy_ev": [1.0, 1.5, 2.0, 2.5, 3.0, 3.5, 4.0], "epsilon_2": [0.864, 2.881, 6.07, 8.794, 10.646, 12.248, 12.854]}, "each_cells_hse06_gap_between_levels_at_gamma_ev": [1.074, 1.434, 1.005, 0.477, 1.205, 1.232], "hse06_shift_of_the_spectrum_ev": 0.362, "each_cells_refractive_index": [3.535, 3.462, 3.368, 3.411, 3.426, 3.404], "notes_on_the_results": {"why_null": "Values of youngs_modulus_gpa and reuss_lower_bound_on_youngs_modulus_gpa that aren't known to be sound are left out.", "remarks": ["Cell 4 gave no response to a field. As VASP had left it, its gap in r²SCAN is under 0.25 eV, which is too narrow for a finite field.", "HSE06's highest filled and lowest empty levels at Γ may be a defect's.", "HSE06's shift is how much further apart it puts the six levels on each side of the gap, on average, than r²SCAN does.", "Tauc's line is fitted to the cells' mean r²SCAN spectrum of independent electrons, raised by HSE06's shift, where α is 100,000 to 400,000 cm⁻¹.", "The cells that have a spectrum have a mean density of 5.015 g/cm³.", "The index depends on the place and the shape of its cut. With a linear ramp from 0.2 eV below the cut to 0.2 eV above it, in place of the cap, it would be 3.492."]}, "run_times": ["melt and quench on a learned NEP in LAMMPS, and an anneal on PET-MAD-S 1.6, 6 runs (97 to 103 atoms): 1,007 to 1,607 s each on 4 vCPUs (AMD EPYC).", "r²SCAN+rVV10 relaxation in our DFT code, 6 runs (97 to 103 atoms): 68 to 162 s each on 8 vCPUs (AMD EPYC, Intel Xeon).", "r²SCAN optical spectrum and HSE06 levels in our DFT code, 6 runs (97 to 103 atoms): 99 to 207 s each on 16 vCPUs (AMD EPYC, Intel Xeon)."]}